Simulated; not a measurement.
{"molecule": "SnH2(PH3)", "what": "The cross section and rate for the ionisation of dihydrido(phosphine)tin by electrons, with its polarisability, in the gas", "formula": "H5PSn", "ligands": {"PH3": "phosphine"}, "about": "Each species is calculated as one molecule in vacuum, in its lowest form found. Molecules are chosen to fill series, and some have never been made.", "series": ["The ions of MH2(PH3), in the gas", "The ions of SnH2L (L neutral), in the gas"], "method": {"structure": "The lowest form found of the neutral, a singlet, from starts that the learned potential OrbMol-v2 proposed. It was relaxed in ωB97X-D3(BJ), in PySCF.", "cross_section": "The binary-encounter-Bethe (BEB) model of Kim and Rudd (Phys. Rev. A 50, 3954), a formula with no fitted constant, on the binding and kinetic energies of Hartree–Fock orbitals from PySCF 2.15.1. Those are in def2-TZVP. The level with the largest share (94%) of the orbital that ωB97X-D3(BJ)'s ion lacks is moved to ωB97M-V's vertical ionisation energy, as is any that lies above that, and the others keep Hartree–Fock's energies, which are often too deep. The rates depend strongly on those levels, so they're rougher than the peak. It's the total over all the ions that a collision gives, but leaves out excitation followed by autoionisation. Orbitals of like energies are listed together. Atoms beyond Ne have that basis uncontracted, and SBKJC core potentials, after Huo and Kim (Chem. Phys. Lett. 319, 576). Ionisation from those cores is left out.", "on_G₀W₀'s_levels": "The same sum, on ωB97X-D3(BJ)'s orbitals in that basis, with their binding energies from PySCF's G₀W₀ (density-fitted, by analytic continuation), and with no level moved. Each estimates a band of the photoelectron spectrum, without spin–orbit coupling, though beyond about 20 eV a real band often breaks up into satellites. Levels that DFT puts deeper than 40 eV only keep DFT's energies, and are marked so. A level's make-up is Löwdin's, in the free atoms' orbitals.", "dipole_and_polarisability": "ωB97M-V without its VV10 term, in PySCF, with all electrons in x2c-TZVPPall and diffuse functions. The polarisability is the electronic part alone, from the dipole in small static fields."}, "checks_against_measurements": ["On 13 measured peak cross sections of main-group molecules (etchants, CO2 and halides of Si, Ga, Ge and Sn), BEB on Hartree–Fock's levels is off by a mean of 1.54 Å² (20.6%), and it misses the limits that were set beforehand (20% in values, 50% in their differences, and 85% of those with the right sign). Its mean signed error is -9.8%, and its largest is 3.71 Å². Its differences between related molecules are 38% off, and 10 of the 11 that are clearly not zero have the right sign. On those 13, BEB on G₀W₀'s levels is off by 22.7%, and misses the limits too. On 7 more (alcohols, oxides of nitrogen and C2H2), which are too few to judge, the two are off by 12.5% and 20.6%, or 16.1% and 19.5% with a rough value for SiMe4.", "The rates, and the cross sections away from the peak, aren't checked.", "On 240 measured photoelectron bands up to 20 eV, of 50 small closed-shell molecules with no metal (matched in order), G₀W₀ is off by a mean of 0.24 eV (1.6%) and at most 1.0 eV, which passes the limit of 3% that was set beforehand. On 58 measured first bands of closed shells, many with heavy atoms, G₀W₀ is off by a mean of 0.15 eV (1.3%) and at most 0.5 eV, which passes the limit of 3% that was set beforehand. Radicals' aren't checked.", "On 16 measured polarisabilities (of hydrides, halides, three metallocenes and OsO4), ωB97M-V is off by a mean of 0.31 Å³ (3.6%), which passes the limit of 6% that was set beforehand, as do its trends. It had no case like this one, so this counts as unchecked."], "vertical_ionisation_energy_eV": {"ωB97M-V": 8.01, "PBE0-D3(BJ)": 7.94, "r²SCAN-D4": 7.93, "B2GP-PLYP-D3(BJ)": 8.01, "CCSD(T)": 8.05}, "Hartree–Fock_orbitals_[binding_eV,kinetic_eV,electrons]": [[7.8, 9.3, 2, "moved to the ionisation energy"], [10.7, 11.9, 2], [11.5, 14.4, 2], [15.8, 16.7, 4], [16.9, 8.4, 2], [24.8, 9.9, 2]], "BEB_cross_section_Å²": {"10 eV": 0.835, "12 eV": 1.87, "15 eV": 3.6, "20 eV": 6.15, "30 eV": 9.09, "50 eV": 10.5, "70 eV": 10.2, "100 eV": 9.27, "200 eV": 6.63, "500 eV": 3.6, "1000 eV": 2.11}, "its_peak": {"eV": 52, "Å²": 10.5}, "BEB_rate_coefficient_for_Maxwellian_electrons_m³_per_s": {"kT = 2 eV": {"value": 9.7e-16, "with_the_methods'_highest_and_lowest_ionisation_energies": [9.4e-16, 1e-15]}, "kT = 3 eV": {"value": 5.4e-15, "with_the_methods'_highest_and_lowest_ionisation_energies": [5.3e-15, 5.6e-15]}, "kT = 5 eV": {"value": 2.5e-14, "with_the_methods'_highest_and_lowest_ionisation_energies": [2.5e-14, 2.6e-14]}, "kT = 10 eV": {"value": 1e-13, "with_the_methods'_highest_and_lowest_ionisation_energies": [1e-13, 1e-13]}}, "on_G₀W₀'s_levels": {"G₀W₀_levels_[binding_eV,kinetic_eV,electrons,make-up]": [[8.0, 9.8, 2, "55% Sn 5p, 25% Sn 5s"], [10.2, 12.1, 2, "64% H 1s, 34% Sn 5p"], [11.2, 14.4, 2, "47% P 3p, 22% H 1s"], [15.0, 16.6, 4, "50% H 1s, 46% P 3p"], [15.5, 8.4, 2, "48% Sn 5s, 29% H 1s"], [22.2, 9.9, 2, "57% P 3s, 36% H 1s"]], "BEB_cross_section_Å²": {"8 eV": 0.00197, "10 eV": 0.828, "12 eV": 2.04, "15 eV": 3.83, "20 eV": 6.72, "30 eV": 9.85, "50 eV": 11.3, "70 eV": 10.9, "100 eV": 9.85, "200 eV": 7.01, "500 eV": 3.79, "1000 eV": 2.22}, "its_peak": {"eV": 52, "Å²": 11.3}, "BEB_rate_coefficient_for_Maxwellian_electrons_m³_per_s": {"kT = 2 eV": 1e-15, "kT = 3 eV": 5.8e-15, "kT = 5 eV": 2.8e-14, "kT = 10 eV": 1.1e-13}, "agreement": "Its first level, at 8.00 eV, is within 1% of ωB97M-V's vertical ionisation energy. Its peak is 7% above that on Hartree–Fock's levels, and its rate at kT = 3 eV is 7% above theirs."}, "in_ωB97M-V": {"dipole_moment_D": 3.41, "mean_polarisability_Å³": 12.4}, "atoms_in_ωB97X-D3(BJ)_Å": "Sn 0.000 0.000 0.000; H 0.087 -1.336 1.154; H 0.507 1.170 1.224; P 2.616 -0.434 -0.095; H 3.353 -0.589 1.092; H 3.075 -1.570 -0.786; H 3.421 0.531 -0.726", "run_times": ["ωB97X-D3(BJ) relaxations of a neutral species, with its vibrations, and its single points in four functionals and with spin–orbit coupling, and its ions at that structure, its Hartree–Fock orbitals and its dipole in small fields, in PySCF (7 atoms): 181 s on 4 vCPUs (Intel Xeon).", "ωB97X-D3(BJ) single points of a neutral and its cation, with the neutral's Hartree–Fock orbitals and G0W0 levels, in PySCF (7 atoms): 28 s on 4 vCPUs (Intel Xeon)."]}